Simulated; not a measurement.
{"formula": "BaSr3P2Br2", "space_group": "Cm", "property": "effective masses", "method": {"name": "r²SCAN+rVV10 without spin–orbit coupling or phonons, as the bare bands' conductivity masses, averaged over each edge's carriers at 300 K", "program": "The DFT code and BoltzTraP2 26.3.1", "known_error": "We have no test on bands as narrow as its holes', whose masses depend strongly on the functional, and whose real carriers often hop as small polarons, while in our tests the electrons' masses of 12 semiconductors were 8% off HSE06's."}, "notes": ["A carrier's mass is the harmonic mean over directions.", "The distance to the next band is the least at one k-point, among the states within 0.1 eV of the edge.", "Coordinates of k are in the reciprocal axes of the conventional cell.", "The remaining notes are on the crystal's structure and ground state.", "The gap in r²SCAN+rVV10 is typically 20 to 30% too narrow, by our tests."], "values": {"electron_mass_mₑ": 0.47, "electron_masses_by_direction_mₑ": {"along b": 0.45, "at 8° from [10−1]": 0.46, "at 28° from [101]": 0.5}, "electron_density_of_states_mass_mₑ": 1.0, "effective_density_of_conduction_states_at_300_K_per_cm3": 2.6e+19, "conduction_bottom_at": "zone-boundary point k = (1, 0, 0)", "distance_to_the_next_conduction_band_eV": 0.53, "hole_mass_mₑ": 4.6, "hole_masses_by_direction_mₑ": {"along b": 3.2, "at 4° from c": 4.2, "at 4° from the normal to the bc plane": 9.5}, "hole_density_of_states_mass_mₑ": 8.7, "effective_density_of_valence_states_at_300_K_per_cm3": 6.4e+20, "valence_top_at": "Γ", "distance_to_the_next_valence_band_eV": 0.01}, "structure": {"cell": {"a": 15.112, "b": 4.501, "c": 7.807, "beta": 99.96}, "sites": [["Ba", "2a", 0, 0, 0], ["Sr", "2a", 0.2174, 0, 0.7382], ["Sr", "2a", 0.5089, 0, 0.5046], ["Sr", "2a", 0.7144, 0, 0.2407], ["P", "2a", 0.1117, 0, 0.3754], ["P", "2a", 0.6153, 0, 0.8688], ["Br", "2a", 0.3542, 0, 0.1338], ["Br", "2a", 0.8589, 0, 0.6072]], "relaxed_in": "r²SCAN+rVV10", "starting_structure": "a calculated one, made by putting other elements into a structure from the Materials Project or the Crystallography Open Database and relaxing it with the learned potential PET-OMat"}, "ground_state": {"method": "r²SCAN+rVV10", "program": "dft", "energy_above_hull_meV_per_atom": 7, "magnetic_order": "none"}, "run_times": {"this_property": ["r²SCAN+rVV10 single point with band energies, 5 runs (8 atoms, 36 k-points): from 6 s (bands at 64 k-points) to 23 s (bands at 320 k-points) on 16 vCPUs, summing to 64 s.", "BoltzTraP2, band interpolation and Boltzmann transport (8 atoms, 6 bands, 563 irreducible k-points): 7 s on 4 vCPUs (AMD EPYC).", "Together these used 18 vCPU-minutes."]}}